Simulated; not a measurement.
{"formula": "KCuPaTe3", "space_group": "Cmcm", "property": "refractive index and optical absorption", "method": {"name": "r²SCAN+rVV10 by independent particles, moved to HSE06's gap, without excitons, local fields, phonons or spin–orbit coupling", "program": "dft", "known_error": "We have no test on magnets, and in our tests on 54 other crystals with direct gaps over 1.2 eV, it missed the refractive index measured below the gap by 3% on average."}, "notes": ["Spin–orbit coupling, which is left out, splits a partly filled f shell, and may change the gap and this spectrum markedly.", "The onsets share the error of HSE06's gap. We have no test on such magnets, and in our tests on four magnetic dioxides of actinides HSE06 missed the measured gap by 0.3 eV on average.", "The remaining notes are on the crystal's structure and ground state.", "Few compounds of Pa have been made, so a missing competing phase is likelier than usual.", "A partly filled 5f shell has several states in r²SCAN, and a calculation can end in one that is up to 0.1 eV per atom above the lowest, with another gap and another ranking of the magnetic orders.", "With moments on an open 5f shell, the gap in r²SCAN+rVV10 was typically one to two thirds of HSE06's in our tests, both without spin–orbit coupling, which may narrow them.", "With spin–orbit coupling a gap in r²SCAN+rVV10 is usually too narrow, so it needn't be nearer the real one than the gap without.", "r²SCAN+rVV10 can choose the wrong magnetic order, or give one to a crystal that really has none."], "caution": "Some of these results are doubtful; see the notes after them.", "values": {"refractive_index_at_long_wavelengths": 2.61, "electronic_permittivity": 6.79, "refractive_index_at_589_nm": 2.86, "refractive_index_at_589_nm_by_polarisation": {"along a": 2.95, "along b": 2.63, "along c": 2.99}, "birefringence_at_long_wavelengths": 0.258, "birefringence_at_589_nm": 0.356, "abbe_number": null, "onset_of_direct_absorption_at_1_per_μm_eV": 2.01, "onset_above_band_gap_eV": 0.25, "onset_of_direct_absorption_at_10_per_μm_eV": 3.03, "direct_absorption_at_589_nm_per_μm": 2.6, "efficiency_of_an_ideal_solar_cell_0.5_μm_thick_by_direct_absorption_percent": 17.8}, "structure": {"cell": {"a": 4.368, "b": 15.289, "c": 11.462}, "sites": [["K", "4c", 0, 0.2518, 0.25], ["Cu", "4c", 0, 0.5314, 0.25], ["Pa", "4a", 0, 0, 0], ["Te", "4c", 0, 0.9302, 0.25], ["Te", "8f", 0, 0.3664, 0.566]], "relaxed_in": "r²SCAN+rVV10", "starting_structure": "a calculated one from the Alexandria database"}, "ground_state": {"method": "r²SCAN+rVV10", "program": "dft", "energy_above_hull_meV_per_atom": 0, "magnetic_order": "antiferromagnetic"}, "notes_on_the_results": {"notes": ["Every transition is moved up by 1.10 eV, which makes the least direct gap 1.84 eV, as in HSE06. The band gap in HSE06 is 1.76 eV, and without phonons nothing is absorbed between the two.", "The transition across r²SCAN+rVV10's least direct gap is forbidden or nearly so: its Kane energy 2|p|²/m is under 0.01 eV. The first transition at that point whose mean Kane energy is 1 eV or more lies 2.12 eV higher.", "Some polarisation reaches 1 per μm at 1.86 eV, and at 2.50 eV all of them do, a spread of 0.64 eV. By axis, it is first reached at 2.01 eV along a, 2.50 eV along b and 1.86 eV along c. In between, the strongest absorption falls back to 0.32 per μm, at 2.36 eV.", "Up to 9 eV, the mean ε₂, smoothed by 0.1 eV, has peaks of 0.45 at 2.1 eV, 9.8 at 3.7 eV, 8.5 at 4.4 eV and 8.5 at 6.9 eV.", "Light of 589 nm lies above the direct gap, so the index there is the real part of a complex one, which we haven't tested and which can change fast with the wavelength. The mean index rises by 0.1804 from 656 to 486 nm, for an Abbe number of 10.3, which doesn't count, since the crystal absorbs at or near those wavelengths.", "Sunlight (AM1.5G) offers 20.9 mA/cm² above the band gap of 1.76 eV, of which a film 500 nm thick on a mirror, with no reflection at its front, absorbs 13.4 by direct transitions. With only the radiative loss of a perfect absorber with that gap, a film's efficiency would be 17.8%. That is as uncertain as the absorption near the edge.", "The shift exceeds the gap that it corrects, so the strength of the absorption near the edge is uncertain. Where that absorption is strong, the index is uncertain too, even at long wavelengths. In a magnet one shift for all transitions is crude, and those within an ion's own shell, which colour many such crystals, are missing. With Pa, spin–orbit coupling could lower the edge by anything from almost nothing to about 1.2 eV, and no value from this spectrum is corrected for that. If p, d or f levels of Pa and Te form a band edge, spin–orbit coupling mixes them, which can brighten a weak or forbidden transition, though not one that parity forbids, and can shrink the spread between polarisations. r²SCAN+rVV10 misplaces the f levels of Pa, so the transitions from or to them are unreliable.", "The remaining notes are on the crystal's structure and ground state.", "The ground state's moments on protactinium are the spins alone, without the orbital moments that spin–orbit coupling brings. The real moments on protactinium, and their order, may be quite different, or they may vanish.", "The ground state's band edges weren't searched for again with spin–orbit coupling, so its gap with that may be too wide."]}, "run_times": {"this_property": ["HSE06 single point with band energies, 2 runs (24 atoms, 12 k-points, bands at 9 k-points, spin-polarised): 13 to 20 min each on 32 vCPUs.", "PBEsol+U single point, 2 runs (24 atoms, 4 k-points, spin-polarised): 40 s to 14 min each on 4 vCPUs (Intel Xeon).", "PBEsol+U search for the lowest filling of the orbitals (24 atoms, 4 k-points, spin-polarised, light settings): 7.8 min on 4 vCPUs (Intel Xeon).", "r²SCAN+rVV10 single point with independent-particle optics (24 atoms, 60 k-points, 180 empty bands, k·p interpolation between the k-points, spin-polarised): 54 min on 32 vCPUs (AMD EPYC).", "r²SCAN+rVV10 single point with independent-particle optics (24 atoms, 60 k-points, 1 k-point for the optics, 87 empty bands, spin-polarised): 16 min on 16 vCPUs (Intel Xeon).", "Together these used 52 vCPU-hours."]}}